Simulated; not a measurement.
{"formula": "SrPd6Pt6", "space_group": "Immm", "property": "Bader charges", "method": {"name": "r²SCAN, with Bader's analysis of the density", "program": "our DFT code", "known_error": "In our tests on over 100 crystals, our DFT code's and VASP's mean charges of an element differed by 0.01 e in the median, and by about 0.3 e at most, in perchlorates, where our DFT code's match a calculation with all the electrons."}, "notes": ["Sites are numbered by element in the order of the structure's list, and are given only where an element's atoms differ by 0.05 e or more.", "A Bader charge is not an oxidation state: in a salt it's usually smaller, and in an alloy it also counts how the atoms share the space.", "Our own script averages the atoms' charges, and gives any maximum of the density on a bond between two like atoms of a non-metal or metalloid to those atoms.", "Electrons between the atoms, as in an electride, count as an atom's unless the density has a maximum there.", "The values leave out spin–orbit coupling."], "structure": {"cell": {"a": 5.31, "b": 9.043, "c": 9.118}, "sites": [["Sr", "2a", 0, 0, 0], ["Pd", "4g", 0, 0.3503, 0], ["Pd", "4i", 0, 0, 0.3502], ["Pd", "4j", 0.5, 0, 0.2064], ["Pt", "4h", 0, 0.2687, 0.5], ["Pt", "8k", 0.25, 0.25, 0.25]], "relaxed_in": "r²SCAN", "starting_structure": "a calculated one from the Alexandria database"}, "values": {"mean_charges_e": {"Sr": 1.46, "Pd": 0.03, "Pt": -0.27}, "charges_of_unlike_sites_e": {"Pd1": 0.05, "Pd2": 0.05, "Pd3": -0.02}, "mean_basin_volumes_Å3": {"Sr": 16.6, "Pd": 16.3, "Pt": 17.4}}, "ground_state": {"method": "r²SCAN", "program": "our DFT code", "energy_above_hull_meV_per_atom": 43, "magnetic_order": "none"}, "run_times": {"this_property": ["Our DFT code, r²SCAN single point with Bader charges (13 atoms, 384 k-points): 14 s on 16 vCPUs (AMD EPYC)."]}}